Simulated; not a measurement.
{"formula": "MgSc3S4", "space_group": "I4/mmm", "property": "plasma frequency and Fermi velocity", "method": {"name": "r²SCAN", "program": "The DFT code and BoltzTraP2 26.3.1", "known_error": "In our tests on 28 metals, its plasma frequencies missed the measured ones by 13% in the median and were mostly too high, most of all in the magnets Fe and FeSn, at 1.7 and 2.6 times the measured."}, "notes": ["BoltzTraP2 interpolated the bands from 153 irreducible k-points. The sums over the Fermi surface are at 300 K, without spin–orbit coupling. The plasma frequency is Drude's, unscreened. All electrons are taken to have one mean free path λ, which isn't calculated. Correlations that make electrons heavier are left out."], "values": {"plasma_frequency_eV": 4.7, "rms_fermi_velocity_1e5_m_per_s": 6.51, "resistivity_times_mean_free_path_1e-16_ohm_m2": 15.1, "lowest_plasma_frequency_eV": 2.42, "highest_plasma_frequency_eV": 5.5, "resistivity_times_mean_free_path_along_best_axis_1e-16_ohm_m2": 11.3, "resistivity_times_mean_free_path_along_worst_axis_1e-16_ohm_m2": 45.3}, "structure": {"cell": {"a": 5.211, "c": 10.418}, "sites": [["Mg", "2a", 0, 0, 0], ["Sc", "2b", 0, 0, 0.5], ["Sc", "4d", 0, 0.5, 0.25], ["S", "4c", 0, 0.5, 0], ["S", "4e", 0, 0, 0.2432]], "relaxed_in": "r²SCAN", "starting_structure": "a calculated one from the Alexandria database"}, "ground_state": {"method": "r²SCAN", "program": "dft", "energy_above_hull_meV_per_atom": 53, "magnetic_order": "none"}, "notes_on_the_results": {"notes": ["The plasma frequency is 5.50 eV in the ab plane and 2.42 along c, with a root mean square of 4.70. On their own k-mesh, these sums have 0.35 states per eV and atom at the Fermi level.", "The resistivity times λ is 11.3 × 10⁻¹⁶ Ω m² in the ab plane and 45.3 along c, with a harmonic mean of 15.1."]}, "run_times": {"this_property": ["r²SCAN single point with band energies, 2 runs (8 atoms, 400 k-points): 11 s (bands at 66 k-points) and 18 s (bands at 153 k-points) on 4 vCPUs (AMD EPYC).", "r²SCAN single point with band energies (8 atoms, 400 k-points, bands at 320 k-points): 7 s on 16 vCPUs (AMD EPYC).", "BoltzTraP2, band interpolation and Boltzmann transport, 2 runs (8 atoms, 6 bands): 6 s (66 irreducible k-points) and 6 s (153 irreducible k-points) on 4 vCPUs (AMD EPYC).", "Together these used 4.6 vCPU-minutes."]}}